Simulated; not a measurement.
{"film": "amorphous In–Ga–Zn oxide (In:Ga:Zn = 1:2:1)", "defect": "one added H", "method": "Plane-wave PAW DFT in VASP 6.6.1, with the potentials In_d, Ga_d_GW, Zn, O and H, at 450 eV, in a periodic amorphous cell of about 72 metal atoms, made self-consistent at the one k-point (¼, ¼, ¼). Each run begins with a rough one in PBEsol, which in a charged cell gives a BRMIX warning, as it starts from neutral atoms. Every run is a single point at a structure that r²SCAN relaxed in our DFT code, in a cell that a learned potential had quenched. A defect's structure is a minimum from a search about one site. It needn't be the lowest there, nor its charge the stable one. The cell has one defect for about 100 O, and a uniform background cancels any charge. Its O are matched to the perfect film's by the least movement, which also names any vacant site, and a distance from the defect is from the nearest of that site and its H. r²SCAN and LAK are meta-GGAs, and HSE06 is a screened hybrid. A shift is a core electron's binding energy, as XPS sees it, less its element's mean in the perfect cell. An initial-state shift has no hole, and is that of the depth of r²SCAN's 1s level, for the metals too. A shift with the hole comes from the cost in total energy of taking an electron from one atom's O 1s, In 3d, Ga 2p or Zn 2p shell and out of the cell, while the valence electrons relax, without spin, and the atoms and the other core electrons are held. That cost less the 1s level's depth is set against its mean over eight O, or two atoms of that metal, drawn at random from the perfect cell, and the difference is added to the initial-state shift. A defect's cell is aligned with the perfect one on the levels of the half of the atoms that lie furthest from the defect. The atoms described are any hydroxyl's O, the nearest metal to any H on metal and, where electrons are trapped, the nearby metal or pair of metals whose spheres gain most s electrons in r²SCAN. Beside an H, those must also match the metals that hold the electrons in our DFT code. If that leaves no O or no metal, the most changed one is added, which is that within 4 Å whose 1s level the defect moves most, up or down. In, Ga and Zn count as bonded to O within 2.65, 2.35 and 2.5 Å, and to H within 2.45, 2.2 and 2.25, and H to O within 1.3.", "film's_making": "The film is modelled by 8 cubic, periodic and stoichiometric cells of 171 atoms, with no surface and no hydrogen of their own. A learned potential cooled each from a melt, at 10 K/ps from 1,900 to 700 K, at no pressure. r²SCAN relaxed the cells to zero pressure, though a cube keeps a shear stress of about 1 GPa, and aged them: it put a vacancy (neutral, and +2) or a proton at each O, or a hydride beside each metal atom, relaxed, undid that and relaxed again, and kept any form that was over 0.04 eV lower with no O–O or metal–metal bond. A wider search can still find lower ones. A sputtered or ALD film isn't made so, and its structure may differ.", "known_errors": "An initial-state shift can have the wrong sign beside a defect: in our first 450 or so defects, r²SCAN's hole added 0.4 to 1.0 eV at a hydroxyl, and took 0.3 to 1.0 eV from a metal with trapped electrons, 0.2 ± 0.1 from a hydride's metal and 0.1 ± 0.2 from an O beside a vacancy. Beside a charged defect that was alone, with no free carriers, the shifts would be roughly 0.2 eV higher for each positive charge and lower for each negative one, which can be 100% of them, and that isn't added. The few drawn atoms leave the zero of the shifts with a hole unsure by about 0.04 eV, or 8% of a shift of 0.5 eV. In five defects' cells, a cutoff of 600 eV or four k-points moved r²SCAN's shifts by at most 0.01 eV, or 2% of their mean size. Between gases, such shifts were within about 5% of those of PySCF with all electrons, though each metal had only two or three gases. No larger cell was tried, and no second code has repeated a film.", "lab_check": "Against hydroxyls' measured O 1s shifts in eight crystalline hydroxides and oxyhydroxides, r²SCAN's were 14% (0.16 eV) off on average, mostly too small, which passes our bar of 25%. LAK's and HSE06's were 12% off. In amorphous InGaZnO₄, ZnGa₂O₄ and ZnAl₂O₄, seven separations of O 1s from a metal's line, less the same in that metal's own oxide, were 92% (0.23 eV) off in r²SCAN, which misses that bar, though the sources themselves scatter by 0.1 to 0.3 eV. The shifts of metal–metal bonds in GaSe and InSe had the right sign and were 33% too small, but are too few for a test. No shift at a vacancy or a hydride was checked.", "series": "XPS shifts: added H atoms in amorphous In–Ga–Zn oxide (In:Ga:Zn = 1:2:1)", "cell": {"name": "cell 2, site 98", "atoms_with_no_defect": "In18 Ga36 Zn18 O99", "side_Å": 12.88, "film's_density_g/cm³": 5.66}, "charge": "−1", "hydrogen_is": "a hydroxyl", "atoms_within_4_Å_of_the_defect_or_described_below,_by_their_numbers_in_this_cell,_xyz_in_Å": "H 171: 0.00 0.00 0.00; O 98: -0.28 -0.47 -0.83; O 87: 0.90 0.92 0.93; Ga 20: -2.00 -1.06 -1.11; Ga 40: 2.57 0.35 0.28; Ga 49: 0.41 2.58 0.11; In 15: 1.21 -1.87 -1.45; O 146: -1.14 -1.40 2.13; O 95: 2.35 0.03 -1.55; O 100: -1.39 2.61 -0.14; O 82: -3.04 0.45 -0.81; O 112: 0.87 -3.12 0.24; O 164: -1.98 -2.69 -0.28; Ga 41: -0.77 -3.06 1.22; O 141: 1.43 2.87 -1.38; Zn 55: -2.63 2.05 1.31; In 0: 0.86 1.76 3.01; Zn 67: -0.47 0.49 -3.54; Zn 69: -2.32 2.14 -1.77; O 145: -1.92 -1.03 -2.94; Zn 54: 1.62 1.61 -2.88; O 151: 3.35 -1.00 1.21; Ga 30: 0.12 -1.50 3.58; O 160: 1.29 3.42 1.54", "about_this_form": ["Its H is bonded as at charge +1, and metals nearby trap the two further electrons. Except in Ga-rich films with no In, such forms nearly always lie over their site's form at +1 in HSE06, even with the Fermi level at the conduction edge.", "The film doesn't go back once this defect is undone, so its changes include a lasting rearrangement."], "atoms": [{"line": "O 1s of atom 98", "is": "a hydroxyl's O", "neighbours_(and_how_many_O_each_metal_has)": "Ga at 1.85 Å (4 O), In at 2.13 Å (5 O); H at 0.999 Å", "from_the_defect_Å": 1.0, "in_the_perfect_film": "Ga at 1.83 Å (4 O), In at 2.06 Å (5 O), Zn at 2.19 Å (5 O)", "moved_from_there_Å": 0.48, "initial-state_shift_in_r²SCAN_eV": 0.47, "of_which_the_change_from_the_perfect_film_eV": 0.9, "shift_with_the_hole_eV": {"r²SCAN": 1.06, "LAK": 1.18, "HSE06": 1.08}}, {"line": "Zn 2p of atom 67", "is": "a metal with a share of the trapped electrons", "neighbours": "O at 1.98, 2.12 and 2.18 Å; nearest metal Zn at 2.47 Å", "from_the_defect_Å": 3.6, "in_the_perfect_film": "O at 1.96, 1.97, 2.11, 2.17 and 2.19 Å; nearest metal Zn at 2.86 Å", "moved_from_there_Å": 0.42, "s_electrons_gained_in_r²SCAN": 0.12, "initial-state_shift_in_r²SCAN_eV": 0.99, "of_which_the_change_from_the_perfect_film_eV": 0.85, "shift_with_the_hole_eV": {"r²SCAN": 0.17, "LAK": 0.12, "HSE06": 0.11}}, {"line": "Zn 2p of atom 54", "is": "a metal with a share of the trapped electrons", "neighbours": "O at 1.97, 1.97 and 2.20 Å; nearest metal Zn at 2.47 Å", "from_the_defect_Å": 3.68, "in_the_perfect_film": "O at 1.91, 1.92, 1.94 and 2.20 Å; nearest metal Zn at 2.86 Å", "moved_from_there_Å": 0.59, "s_electrons_gained_in_r²SCAN": 0.06, "initial-state_shift_in_r²SCAN_eV": 0.43, "of_which_the_change_from_the_perfect_film_eV": 0.63, "shift_with_the_hole_eV": {"r²SCAN": -0.33, "LAK": -0.41, "HSE06": -0.4}}], "other_atoms_within_4_Å": {"columns": "the atom (and its neighbours), its distance from the defect in Å, its initial-state shift in r²SCAN, and the change in that from the perfect film, in eV", "rows": ["O 87 (InGa2) 1.59 0.36 0.45", "Ga 20 (4 O) 2.53 0.13 0.46", "Ga 40 (4 O, was 5 O) 2.61 -0.14 0.16", "Ga 49 (4 O) 2.61 0.09 0.01", "In 15 (5 O) 2.66 -0.11 -0.08", "O 146 (Ga3) 2.80 0.37 0.17", "O 95 (InGa2Zn, was InZn3) 2.81 -0.06 0.54", "O 100 (GaZn2) 2.96 0.08 0.31", "O 82 (Ga2Zn) 3.17 0.26 0.19", "O 112 (In2GaZn) 3.25 0.25 0.00", "O 164 (Ga2Zn) 3.35 0.19 0.37", "Ga 41 (5 O) 3.38 0.15 0.20", "O 141 (Ga2Zn) 3.49 0.04 -0.12", "Zn 55 (4 O) 3.58 -0.17 0.13", "In 0 (6 O) 3.59 -0.17 -0.03", "Zn 69 (4 O) 3.62 0.50 0.25", "O 145 (Ga2Zn2) 3.66 0.03 0.39", "O 151 (InGaZn) 3.70 -0.52 0.12", "Ga 30 (5 O) 3.88 -0.34 -0.08", "O 160 (In2GaZn) 3.97 0.13 0.18"]}, "initial-state_shifts_in_r²SCAN_of_the_cell's_98_O_other_than_a_hydroxyl's": {"mean_change_from_the_perfect_film_of_the_11_within_4_Å_eV": 0.24, "greatest_eV": {"here": 0.87, "at_the_same_sites_in_the_perfect_film": 0.82}, "number_over_+0.8_eV": {"here": 1, "at_the_same_sites_in_the_perfect_film": 1}}, "rough_addition_to_the_shifts_beside_the_defect_if_it_were_alone,_with_no_background_or_free_carriers,_as_a_point_charge_in_the_film's_calculated_static_permittivity_eV": -0.22, "mean_seconds_for_one_hole_on_16_vCPUs,_with_the_last_two_starting_from_r²SCAN's_orbitals": {"the start in PBEsol": 314, "r²SCAN": 505, "LAK": 493, "HSE06": 3160}, "run_times": ["r²SCAN ground state, with core levels and field gradients, in VASP, 2 runs (171 to 172 atoms): 745 to 883 s each on 16 vCPUs (AMD EPYC).", "single points with a core hole in r²SCAN, then LAK, then HSE06, in VASP, 3 runs (172 atoms): 4,252 to 4,669 s each on 16 vCPUs (AMD EPYC).", "LAK ground state, with core levels and field gradients, in VASP (172 atoms): 716 s on 16 vCPUs (Intel Xeon).", "HSE06 ground state, with core levels and field gradients, in VASP (172 atoms): 3,125 s on 16 vCPUs (Intel Xeon)."]}